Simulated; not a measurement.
{"formula": "AgAl5", "space_group": "Pmmm", "property": "orbital make-up of the electronic states", "method": {"name": "r²SCAN, with Löwdin's projections of the states", "program": "our DFT code", "known_error": "In our tests on 61 crystals, our DFT code and VASP agreed within 0.05 eV on a centre and 1 point on a share nine times in ten, but another choice of orbitals often changes a share by 10 to 60% of itself, and typically moves a centre by 0.1 eV, or by 0.3 for an early metal's d and 0.7 for a metal's p."}, "notes": ["Our DFT code projects the states on free atoms' orbitals, made orthogonal by Löwdin's method, and our own script averages over energy, so counts and shares are approximate.", "A shell's centre is the mean energy of the middle 80% of its filled states, over all its element's atoms, and its marks are the means around their 10% and 90% points. Its count includes its share of the bonds, so a formally empty shell has one too.", "Energies are from the Fermi level, and states are counted down to −12 eV, or −17 for Al 3p. A shell may have gaps between its marks, so its centre is a mean and needn't be a level. Weight in a distant band can pull a mark far out, and the centre too.", "Densities of states are of both spins, and are converged to about 5%, except beside narrow peaks and in dips. Those at the Fermi level are averaged over about 0.1 eV, so beside a steep edge they take in its tail.", "The rest of the states lies in shells that aren't named, such as most elements' outer s, or in no orbital, as between the atoms. Most metals' empty p shells aren't projected on, so their neighbours' counts and shares take in part of that weight."], "caution": "The crystal's structure or ground state is in some doubt; see the notes after the results.", "structure": {"cell": {"a": 2.852, "b": 4.025, "c": 8.48}, "sites": [["Ag", "1a", 0, 0, 0], ["Al", "1h", 0.5, 0.5, 0.5], ["Al", "2q", 0, 0, 0.3355], ["Al", "2t", 0.5, 0.5, 0.1701]], "relaxed_in": "r²SCAN", "starting_structure": "a calculated one from the Alexandria database"}, "values": {"filled_shells": {"Ag 4d": {"electrons_per_atom": 9.7, "centre_eV": -5.96, "lower_mark_eV": -7.0, "upper_mark_eV": -4.5}, "Al 3p": {"electrons_per_atom": 2.1, "centre_eV": -4.47, "lower_mark_eV": -8.8, "upper_mark_eV": -0.9}}, "states_at_the_fermi_level_per_eV_per_atom": 0.36, "mean_states_per_eV_per_atom_in_ranges_from_the_fermi_level": {"−1.5 to 0 eV": 0.33, "−0.3 to 0 eV": 0.35, "0 to 0.3 eV": 0.35, "0 to 1.5 eV": 0.37}, "shares_at_the_fermi_level_percent": {"Al 3p": 61, "Ag 4d": 4, "the rest": 35}, "states_at_the_fermi_level_per_eV_per_atom_of_its_element": {"Ag 4d": 0.088, "Al 3p": 0.26}}, "ground_state": {"method": "r²SCAN", "program": "our DFT code", "energy_above_hull_meV_per_atom": 40, "magnetic_order": "none"}, "notes_on_the_results": {"notes": ["Within 1.5 eV of the Fermi level the density of states, per eV and atom and averaged over about 0.1 eV, is highest (0.40) at the upper end of that range. Within 1.5 eV of the Fermi level it is lowest (0.29) at −1.25 eV.", "The remaining notes are on the crystal's structure and ground state.", "Another structure of this formula, one from Alexandria in space group P-3m1, lies 24 meV per atom below the crystal."]}, "run_times": {"this_property": ["Our DFT code, r²SCAN single point with density of states (6 atoms, 540 k-points, 2,944-point k-mesh for the density of states): 5 s on 16 vCPUs (AMD EPYC)."]}}